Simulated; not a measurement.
{"formula": "ZnIn3Sn", "space_group": "P2_1/c", "property": "Mössbauer parameters", "of": {"nucleus": "119Sn"}, "method": {"name": "r²SCAN", "program": "dft", "known_error": "In our tests its isomer shifts missed 27 measured ones by 0.12 mm/s on average, and its splittings were typically a quarter off, and too large for tin(II)."}, "notes": ["The parameters are for atoms at rest. Velocities are for the γ ray of 23.87 keV. The splitting has the sign of eQVzz, for the excited level's tabulated quadrupole moment Q of −132 mb (Stone, IAEA, INDC(NDS)-0833, 2021).", "The isomer shift is against CaSnO₃ or SnO₂, from the density at the nucleus by a straight line that is fitted to the measured shifts of 27 sites. How well it ranks similar crystals hasn't been tested.", "Spin–orbit coupling is left out, which can move the gradients at and beside In and Sn. In our tests it moved some heavy elements' by next to nothing, and Bi's in Bi₂Se₃ by over half.", "The remaining notes are on the crystal's structure and ground state.", "r²SCAN puts grey tin, the reference for Sn, about 0.1 eV per atom too far below white tin, the metal (against the real difference in Mehl et al., arXiv:2010.07168). So a metal's formation energy can be about 0.1 eV too high for each Sn atom, as our fit to measured intermetallics also finds, with a wide scatter. That changes its energy above the hull only where elemental Sn is a competing phase."], "caution": "The crystal's structure or ground state is in some doubt; see the notes after the results.", "structure": {"cell": {"a": 9.107, "b": 5.648, "c": 9.809, "beta": 80.16}, "sites": [["Zn", "4e", 0.083, 0.1178, 0.0667], ["In", "4e", 0.0022, 0.6104, 0.1488], ["In", "4e", 0.3311, 0.5088, 0.3619], ["In", "4e", 0.3326, 0.506, 0.0346], ["Sn", "4e", 0.3302, 0.494, 0.7037]], "relaxed_in": "r²SCAN", "starting_structure": "a calculated one from the Alexandria database"}, "values": {"sites": {"Sn": {"isomer_shift_mm_per_s": 2.6, "quadrupole_splitting_mm_per_s": 0.55, "Vzz_1e21_V_per_m2": -6.6, "asymmetry": 0.1, "Vzz_axis": "towards a neighbouring In"}}}, "ground_state": {"method": "r²SCAN", "program": "dft", "energy_above_hull_meV_per_atom": 69, "magnetic_order": "none"}, "notes_on_the_results": {"notes": ["At Sn, a coarser mesh of k-points changes the quadrupole splitting by 0.03 mm/s.", "By Löwdin's projections, Sn's valence shell holds 1.52 s and 2.49 p electrons, of which the p orbital along the axis of Vzz holds 0.88 electrons, and the two across it 0.81 each on average. These counts move charge from anions to cations, so they compare only between sites with like neighbours, and to about 0.03 electron. In our tests an imbalance of under 0.2 electron followed the gradient poorly. In a few test crystals an s electron was worth about +3.6 mm/s of shift, and a p electron −0.4.", "The remaining notes are on the crystal's structure and ground state.", "The crystal's relaxation moved far from the starting structure."]}, "run_times": {"this_property": ["r²SCAN single point with electric field gradients, 2 runs (20 atoms): 41 s (180 k-points) and 55 s (384 k-points) on 16 vCPUs (Intel Xeon).", "r²SCAN single point (20 atoms, 180 k-points): 80 s on 16 vCPUs (Intel Xeon).", "Together these used 47 vCPU-minutes."]}}